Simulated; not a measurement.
{"formula": "(NH4)2B12H12", "space_group": "Fm-3", "property": "lattice thermal conductivity", "of": {"temperature_K": 300}, "method": {"name": "harmonic phonons by finite displacements in r²SCAN+rVV10", "program": "Our DFT code for the forces and phonopy 4.13 for the interpolation, with our own scripts for the force constants and sums", "known_error": "In our tests of r²SCAN, 11 of 136 crystals with a measured structure had an imaginary mode, and in 7 crystals whose lowest mode was at 20i to 73i cm⁻¹, VASP's lay within 9 cm⁻¹ of it."}, "notes": ["The low modes, which move whole molecules or free atoms against one another, weren't tested against measurement.", "The remaining notes are on the crystal's structure and ground state.", "In a crystal of molecules, the gap in r²SCAN+rVV10 was typically 35 to 45% narrower than by G₀W₀ in our tests."], "caution": "Some of these results are doubtful; see the notes after them.", "structure": {"cell": {"a": 10.742}, "sites": [["N", "8c", 0.25, 0.25, 0.25], ["H", "32f", 0.1949, 0.1949, 0.1949], ["H", "48h", 0, 0.1395, 0.2297], ["B", "48h", 0, 0.0823, 0.1341]], "relaxed_in": "r²SCAN+rVV10", "starting_structure": "a measured one from the Crystallography Open Database"}, "values": {"conductivity_W_per_m_K": null}, "ground_state": {"method": "r²SCAN+rVV10", "program": "our DFT code", "energy_above_hull_meV_per_atom": 0, "magnetic_order": "none"}, "notes_on_the_results": {"notes": ["No conductivity was calculated, since the Boltzmann equation needs every phonon to be real.", "There are imaginary modes at 3 of the 3 wavevectors that were calculated. The lowest calculated mode is 126i cm⁻¹ at Γ. It has 97% of its kinetic energy on H. H moves furthest. So the crystal would distort at 0 K, unless zero-point motion prevents it. Heat can make such a structure stable, which harmonic phonons can't show."]}, "run_times": {"this_property": ["Our DFT code, r²SCAN+rVV10 single point (34 atoms, 4×4×4 k-mesh): 11 s on 4 vCPUs (Intel Xeon).", "Our DFT code, r²SCAN+rVV10 single point, 44 runs: from 7 s (34 atoms, 4×4×4 k-mesh) to 41 s (68 atoms, 32 k-points) on 16 vCPUs, summing to 15 min.", "Our DFT code, r²SCAN DFPT permittivity and Born charges with their ground state (34 atoms, 3×3×3 k-mesh, further k-points of its own for the field's response): 10 s on 16 vCPUs (Intel Xeon).", "phonopy, phonon spectrum and thermal properties from given force constants (34 atoms): 12 s on 4 vCPUs (AMD EPYC).", "phonopy, phonon density of states from given force constants (34 atoms): 6 s on 4 vCPUs (AMD EPYC).", "Together these used 4.0 vCPU-hours."]}}